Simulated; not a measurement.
{"formula": "HgCoNpO6", "space_group": "C2/c", "property": "magnetic ground state among collinear orders", "method": {"name": "r²SCAN+U (U = 2.3 eV on Co and 1 eV on Np)", "program": "dft", "known_error": "On oxides and halides with a U in our tests, it told rightly whether a magnet has a net moment or is an antiferromagnet in 158 of 184, missed measured ordered moments by 0.3 μB on average, and gave an order to 10 of 11 that really have none."}, "notes": ["The values leave out spin–orbit coupling.", "With spin–orbit coupling a gap in r²SCAN+U is usually too narrow, so it needn't be nearer the real one than the gap without."], "caution": "Some of these results are doubtful; see the notes after them.", "values": {"magnetic_order": "none", "kind_of_order_is_decided_in_this_method": true, "net_moment_μB_per_formula_unit": 0.0, "list_of_orders": [{"order": "no moments", "energy_meV_per_magnetic_atom": 0}, {"order": "parallel spins (2.9 μB on Co)", "energy_meV_per_magnetic_atom": 599}]}, "structure": {"cell": {"a": 5.371, "b": 8.744, "c": 10.397, "beta": 91.94}, "sites": [["Hg", "4a", 0, 0, 0], ["Co", "4e", 0, 0.2771, 0.25], ["Np", "4e", 0, 0.6144, 0.25], ["O", "8f", 0.116, 0.4434, 0.1478], ["O", "8f", 0.1513, 0.133, 0.1421], ["O", "8f", 0.186, 0.2333, 0.6544]], "relaxed_in": "r²SCAN+U (U = 2.3 eV on Co and 1 eV on Np)", "starting_structure": "a calculated one from the Alexandria database"}, "ground_state": {"method": "r²SCAN+U", "program": "dft", "energy_above_hull_meV_per_atom": 115}, "notes_on_the_results": {"notes": ["By their coarse meshes of k-points, the list's energies can be several meV off.", "The crystal's relaxation moved far from the starting structure.", "The crystal's relaxation began in space group P-31c with 18 atoms in the primitive cell, and didn't keep that symmetry.", "This is the lowest state found from seven collinear starts. The list's distances and energies, per Co, are from rougher runs with fewer k-points, on the structure relaxed from parallel spins. With the two compared states relaxed and with the full k-points, this state lies 151 meV per Co below parallel spins. Of the final runs with clear moments, the lowest is antiferromagnetic, with moments of up to 2.9 μB, and lies 90 meV per Co above the ground state."]}}